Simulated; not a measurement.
{"film": "amorphous Ga–Zn oxide (Ga:Zn = 1:5)", "defect": "one added H", "series": "Added H atoms in amorphous Ga–Zn oxide (Ga:Zn = 1:5), from site to site", "method": "Plane-wave PAW DFT in our DFT code, at the one k-point (¼, ¼, ¼) and at the film's own fixed lattice. r²SCAN found the structures, with the middle of a smooth cutoff at 330 eV in the searches and then at 540 eV. HSE06, DD-PBE0 and HISS are single points at those structures, at 510 eV. DD-PBE0 has 1/ε∞ = 0.288 of exact exchange, by the film's calculated ε∞, and HISS is a double range-separated hybrid. An even number of electrons was relaxed without spin, and then tested for a lower magnetic state in r²SCAN, but in the hybrids only at saddles with a narrow gap. \"HSE06, relaxed\" is no single point, but has each structure converged again in HSE06. At each charge DFT relaxed starting structures about the site, and for a full shell that stayed there a learned potential proposed more. The lowest form at the site was taken, which needn't be the lowest in the cell. Where hops were searched, it then settled, step by step, into any lower minimum that it reaches with its electrons kept, either over less than 0.2 eV or, if that minimum is no hop away, by a way no higher than its lowest hop. Values are for the settled form unless they say otherwise. H was searched throughout one sphere, of radius 3.5 Å about an O, so its forms lie at different places. At +1 it's a hydroxyl. At −1 it was searched as H⁻ on metal, and separately as a hydroxyl beside two electrons that metals trap within 4.2 Å of the H, and a level takes the lower of those in each method unless it says otherwise. That second search mostly began by drawing two metals together as the O between them made way. It had no learned potential, hops or settling, so how fast its form arises is unknown, and charge 0 wasn't started from it. A hop moves an O or H by over 1.5 Å to another site, or changes what an H is bonded to. It keeps any trapped electrons at every minimum and saddle on its way, and in r²SCAN has a barrier back of at least 0.15 eV. Its barrier is r²SCAN's highest saddle over the start, with no zero-point energy or correction for images. Where it has several, those within 0.1 eV of that one were tested too, and some lower ones, as where its prefactor is large. Its rate adds the waiting time over any of them that lengthens the wait by a quarter or more in some method. An untested one may still be the slowest. A rate is along that one way, and counts no time in any minimum but the start. A hop's end may fall further. A single hop may be undone, so these aren't the activation energies of diffusion. Climbing-image nudged elastic bands (NEBs) ran towards the likeliest neighbouring minima. A saddle was sought at each hump, and any that converged was relaxed down both sides, until saddles, or NEBs with no hump, joined the two ends, or a few rounds had run. The lowest hops found are given, with each sort of end in turn. Rates are from harmonic transition-state theory with quantum modes and no thermal expansion, times Skodje and Truhlar's tunnelling factor for a parabolic barrier. A prefactor is one saddle's rate divided by exp(−barrier/kT), so it includes the zero-point energy, which the barrier leaves out. Every method's rate has r²SCAN's prefactor, in which any other mode within 15 cm⁻¹ of zero counts as 15. The modes are the whole cell's, at the lower cutoff. Structures and charges are r²SCAN's. In, Ga and Zn count as bonded to O within 2.65, 2.35 and 2.5 Å, and to H within 2.45, 2.2 and 2.25. A bond to O is broken or made if it passes that by 0.15 Å on both sides. Coordinates are in Å from the O, the vacant site, the H or the middle of two H.", "film's_making": "The film is modelled by 7 cubic, periodic and stoichiometric cells of 150 atoms, with no surface and no hydrogen of their own. A learned potential cooled each from a melt, at 30 K/ps from 1,900 to 700 K, at no pressure. Most compositions were cooled more slowly, but those like this one then tend to crystallise. 1 more of this film's cells was dropped for beginning to crystallise. r²SCAN relaxed the cells to zero pressure, though a cube keeps a shear stress of about 1 GPa, and aged them: it put a vacancy (neutral, and +2) or a proton at each O, or a hydride beside each metal atom, relaxed, undid that and relaxed again, and kept any form that was over 0.04 eV lower with no O–O or metal–metal bond. A wider search can still find lower ones. A sputtered or ALD film isn't made so, and its structure may differ.", "known_errors": "At 34 sites r²SCAN's search was repeated with twice the effort and another seed. Of their 50 lowest barriers, 37 stayed within 0.05 eV. The rest moved by a median of 24%, and three several-fold, mostly as the defect began in another form. At the full cutoff and with opposite finite differences, 12 hops' r²SCAN prefactors moved by 0.08 of a decade (root mean square; 20%), but the harmonic approximation itself wasn't tested. Converged again in cells eight times as large, in r²SCAN at the lower cutoff, 61 barriers moved by 0.10 eV (root mean square; 12% of their mean), and most where the defect rearranges the film widely. Nine more had saddles whose filled level lay over r²SCAN's conduction edge or within 0.3 eV of it, and at least four of those ionised. Even with their electrons kept at the defect, the nine fell by 25% on average (17% in HSE06 at those structures), and two by over 75%. At the same structures, 31 r²SCAN barriers differed in VASP by 0.05 eV (root mean square; 6%). Against the RPA at the same structures, 36 barriers of defects with H were on average 12% lower in r²SCAN, and 7 to 8% in HSE06 and DD-PBE0, while HISS's scattered by 12%. For 24 of bare vacancies, the root mean square difference was 5% in HSE06 and DD-PBE0, 10% in r²SCAN and 14% in HISS. ", "lab_check": "We found no measurement of single hops in a film, or of H⁻'s, so only H⁺'s long-range diffusion was tested. For H⁺ in crystalline In₂O₃, HSE06's diffusivity at 450 °C was 6 times the measured one, within our bar of 30 times, but its activation energy was 44% (0.21 eV) too high, which misses our bar of 25%. In amorphous InGaZnO₄, HSE06's diffusivity (a geometric mean of eight cells) was off from four measured ones by a factor of 12 (from the logarithms' root mean square), within the bar of 30, being about 12 times too low at 100 °C and 19 times too high at 400. Its activation energy was 54% (0.44 eV) over the slope through those four, which misses the bar of 25%, and the other methods' were 46 to 68% over. The search was widened after the first comparison, in which HSE06 had a factor of 14 and 61%. The four are from one study, by way of a later paper's figure, of films rich in H whose ratio we took to be 1:1:1, and don't lie on one line: deuterium's slope up to 200 °C is 0.89 eV, and H's from 300 °C is 1.29. In crystalline ZnO, where we set no bar as measured slopes disagree, HSE06's diffusivity at 300 °C was about 85 times two measured ones, which traps may lower. Models of films' anneals and transistors' drift that were built on like calculations have missed their tests against measurements.", "cell": {"atoms": "Ga12 Zn60 O78", "side_Å": 12.43, "film's_density_g/cm³": 5.27}, "site": "cell 2, site 83, an O that was chosen at random, apart from its cell's others", "charges": [{"charge": "+1", "start": {"hydrogen_is": "a hydroxyl", "hydrogen": [{"nearest_O_Å": 0.988, "next_O_Å": 1.86, "between_those_O_Å": 2.84, "nearest_O's_metals": "Ga at 1.89 Å (4 O), Zn at 1.96 Å (4 O)", "Bader_charge_e": 0.61}]}, "search": "13 relaxations at neighbouring places, 29 NEBs and 30 saddles", "hops": [{"hop": "the proton moves to another O", "saddles_on_the_way": 1, "H_moves_Å": [2.19], "film's_change": {"furthest_move": "O by 1.11 Å", "move_over_0.5_Å": "4 O and 1 Zn", "bonds_broken": "1 Zn–O", "bonds_made": "3 Zn–O"}, "saddle": {"its_unstable_mode_moves_most": "H", "hydrogen": [{"nearest_O_Å": 1.15, "next_O_Å": 1.33, "between_those_O_Å": 2.44, "nearest_O's_metals": "Ga at 1.91 Å (4 O), Zn at 2.05 Å (4 O), Zn at 2.12 Å (4 O)", "Bader_charge_e": 0.62}], "atoms_within_3.5_Å_of_the_moving_H_xyz": "H 0.00 0.00 0.00; O -0.41 0.51 0.94; O 0.20 -0.31 -1.27; Zn 0.38 2.32 0.17; Zn -2.36 0.05 0.53; Zn -1.23 0.79 -2.02; Zn 1.85 0.44 -1.97; Zn 0.53 -2.28 -1.43; Ga -0.08 0.39 2.83; O -1.23 2.45 -0.83; O 0.91 -2.88 0.42; Zn -0.73 -2.59 1.45; O 1.95 2.24 -1.15; O -2.41 -1.96 0.78; O -2.89 -0.20 -1.49; O -0.37 -1.44 3.12", "imaginary_wavenumber_cm⁻¹": 652}, "end": {"hydrogen_is": "a hydroxyl", "hydrogen": [{"nearest_O_Å": 0.994, "next_O_Å": 1.77, "between_those_O_Å": 2.7, "nearest_O's_metals": "Zn at 2.00 Å (4 O), Zn at 2.02 Å (4 O), Zn at 2.07 Å (4 O)", "Bader_charge_e": 0.61}]}, "end_over_the_start_eV": {"r²SCAN": 0.11, "HSE06": 0.16, "DD-PBE0": 0.16, "HISS": 0.21, "HSE06, relaxed": 0.16}, "barrier_eV": {"r²SCAN": 0.39, "HSE06": 0.47, "DD-PBE0": 0.49, "HISS": 0.59, "HSE06, relaxed": 0.47}, "barrier's_range_across_methods": {"eV": 0.2, "percent_of_their_mean": 42}, "zero-point_change_eV": -0.14, "rates": {"100 °C": {"prefactor_THz": 140.0, "log10_of_the_rate_per_second": {"r²SCAN": 8.8, "HSE06": 7.8, "DD-PBE0": 7.5, "HISS": 6.1, "HSE06, relaxed": 7.8}, "range_in_decades": 2.7, "H's_rate_over_D's": 3.2}, "250 °C": {"prefactor_THz": 47.0, "log10_of_the_rate_per_second": {"r²SCAN": 9.9, "HSE06": 9.2, "DD-PBE0": 9.0, "HISS": 8.0, "HSE06, relaxed": 9.2}, "range_in_decades": 1.9, "H's_rate_over_D's": 2.4}, "400 °C": {"prefactor_THz": 27.0, "log10_of_the_rate_per_second": {"r²SCAN": 10.5, "HSE06": 9.9, "DD-PBE0": 9.8, "HISS": 9.0, "HSE06, relaxed": 9.9}, "range_in_decades": 1.5, "H's_rate_over_D's": 2.0}}}, {"hop": "the proton moves to another O", "saddles_on_the_way": 2, "H_moves_Å": [2.41], "film's_change": {"furthest_move": "Zn by 0.90 Å", "move_over_0.5_Å": "2 Zn and 1 O", "bonds_broken": "1 Zn–O", "bonds_made": "2 Zn–O"}, "saddle": {"its_unstable_mode_moves_most": "H", "hydrogen": [{"nearest_O_Å": 1.136, "next_O_Å": 1.36, "between_those_O_Å": 2.48, "nearest_O's_metals": "Zn at 2.01 Å (4 O), Zn at 2.05 Å (4 O), Zn at 2.07 Å (4 O)", "Bader_charge_e": 0.62}], "atoms_within_3.5_Å_of_the_moving_H_xyz": "H 0.00 0.00 0.00; O 0.12 -1.11 -0.18; O -0.45 1.24 0.33; Zn -1.59 -1.28 0.87; Zn -0.26 -1.07 -2.22; Zn 1.61 -1.58 1.14; Ga -0.64 1.55 2.13; O 2.53 0.13 1.21; O -1.16 -0.22 2.59; O -0.55 0.69 -2.87; Zn -0.28 2.98 -0.48; O 2.37 0.33 -2.08; O -3.18 -0.59 0.10; Ga 3.19 0.56 -0.45; Zn 1.10 1.57 -2.90; Zn -3.18 1.43 -0.27", "imaginary_wavenumber_cm⁻¹": 460}, "end": {"hydrogen_is": "a hydroxyl", "hydrogen": [{"nearest_O_Å": 0.97, "next_O_Å": 2.26, "between_those_O_Å": 3.2, "nearest_O's_metals": "Zn at 2.01 Å (4 O), Zn at 2.02 Å (4 O), Zn at 2.06 Å (4 O)", "Bader_charge_e": 0.59}]}, "end_over_the_start_eV": {"r²SCAN": 0.75, "HSE06": 0.78, "DD-PBE0": 0.79, "HISS": 0.86, "HSE06, relaxed": 0.78}, "barrier_eV": {"r²SCAN": 0.97, "HSE06": 1.02, "DD-PBE0": 1.06, "HISS": 1.16, "HSE06, relaxed": 1.02}, "barrier's_range_across_methods": {"eV": 0.19, "percent_of_their_mean": 18}, "zero-point_change_eV": -0.15, "other_saddles_that_slow_it": [{"over_r²SCAN's_highest_eV": {"r²SCAN": -0.1, "HSE06": -0.11, "DD-PBE0": -0.13, "HISS": -0.15}, "imaginary_wavenumber_cm⁻¹": 76, "zero-point_change_eV": -0.07, "prefactor_THz": {"100 °C": 220.0, "250 °C": 180.0, "400 °C": 170.0}}], "rates": {"100 °C": {"prefactor_THz": 2500.0, "log10_of_the_rate_per_second": {"r²SCAN": 2.2, "HSE06": 1.5, "DD-PBE0": 1.0, "HISS": -0.3, "HSE06, relaxed": 1.5}, "range_in_decades": 2.5, "H's_rate_over_D's": 2.3}, "250 °C": {"prefactor_THz": 880.0, "log10_of_the_rate_per_second": {"r²SCAN": 5.5, "HSE06": 5.0, "DD-PBE0": 4.7, "HISS": 3.7, "HSE06, relaxed": 5.0}, "range_in_decades": 1.7, "H's_rate_over_D's": 1.8}, "400 °C": {"prefactor_THz": 510.0, "log10_of_the_rate_per_second": {"r²SCAN": 7.3, "HSE06": 6.9, "DD-PBE0": 6.7, "HISS": 5.9, "HSE06, relaxed": 6.9}, "range_in_decades": 1.4, "H's_rate_over_D's": 1.6}}, "notes": ["Its rates, and H's over D's (in r²SCAN), count the other saddle given too, while the barrier and the prefactor beside them are those of r²SCAN's highest alone. A height over it is from single points at both saddles, as the search left them, with spin tested only at a narrow gap. Relaxed HSE06 takes HSE06's."]}, {"hop": "the proton moves to another O", "saddles_on_the_way": 3, "at_the_highest": "H turns on its O", "H_moves_Å": [2.98], "film's_change": {"furthest_move": "Zn by 0.82 Å", "move_over_0.5_Å": "3 Zn and 1 O", "bonds_broken": "3 Zn–O", "bonds_made": "2 Zn–O"}, "saddle": {"its_unstable_mode_moves_most": "H", "hydrogen": [{"nearest_O_Å": 0.965, "next_O_Å": 2.26, "between_those_O_Å": 3.04, "nearest_O's_metals": "Ga at 1.87 Å (4 O), Zn at 1.97 Å (4 O)", "Bader_charge_e": 0.54}], "atoms_within_3.5_Å_of_the_moving_H_xyz": "H 0.00 0.00 0.00; O -0.54 -0.07 -0.80; Zn 0.74 0.00 2.13; O 1.66 -1.16 1.01; Ga 0.50 0.51 -2.25; Zn -1.15 -1.94 -0.70; Zn 1.33 2.35 0.15; Zn 1.94 -1.77 -0.82; O 0.75 2.26 -1.65; O -1.84 2.11 1.10; O 1.59 1.76 1.90; O -0.97 -0.02 2.89; O 2.05 -0.44 -2.27; O 0.45 -2.98 -1.16; O -1.65 -2.52 1.17", "imaginary_wavenumber_cm⁻¹": 327}, "end": {"hydrogen_is": "a hydroxyl", "hydrogen": [{"nearest_O_Å": 0.992, "next_O_Å": 1.72, "between_those_O_Å": 2.71, "nearest_O's_metals": "Ga at 1.88 Å (4 O), Zn at 2.02 Å (4 O)", "Bader_charge_e": 0.58}]}, "end_over_the_start_eV": {"r²SCAN": 0.96, "HSE06": 0.97, "DD-PBE0": 0.96, "HISS": 0.95, "HSE06, relaxed": 0.97}, "barrier_eV": {"r²SCAN": 1.12, "HSE06": 1.19, "DD-PBE0": 1.19, "HISS": 1.23, "HSE06, relaxed": 1.18}, "barrier's_range_across_methods": {"eV": 0.12, "percent_of_their_mean": 10}, "zero-point_change_eV": -0.04, "rates": {"100 °C": {"prefactor_THz": 1100.0, "log10_of_the_rate_per_second": {"r²SCAN": 0.0, "HSE06": -1.0, "DD-PBE0": -1.1, "HISS": -1.6, "HSE06, relaxed": -1.0}, "range_in_decades": 1.6, "H's_rate_over_D's": 1.3}, "250 °C": {"prefactor_THz": 1100.0, "log10_of_the_rate_per_second": {"r²SCAN": 4.3, "HSE06": 3.6, "DD-PBE0": 3.5, "HISS": 3.1, "HSE06, relaxed": 3.6}, "range_in_decades": 1.1, "H's_rate_over_D's": 1.3}, "400 °C": {"prefactor_THz": 1100.0, "log10_of_the_rate_per_second": {"r²SCAN": 6.7, "HSE06": 6.2, "DD-PBE0": 6.1, "HISS": 5.8, "HSE06, relaxed": 6.2}, "range_in_decades": 0.9, "H's_rate_over_D's": 1.2}}, "notes": ["Its prefactor is unusually large, as the modes are much softer at the saddle. The harmonic rate may be too high, or another of its saddles may limit it."]}]}, {"charge": "−1", "start": {"hydrogen_is": "H on metal", "hydrogen": [{"nearest_O_Å": 2.508, "its_metals": "Zn at 1.65 Å (3 O), Zn at 1.80 Å (3 O)", "Bader_charge_e": -0.41}]}, "search": "40 relaxations at neighbouring places, 23 NEBs and 23 saddles", "ionising": "It can give electrons to the conduction band, as it becomes a hydroxyl. In r²SCAN the lowest such way found has its top 0.97 eV over the start. That is only an upper bound, and has no rate, since the band lies well over its true edge at this k-point.", "hops": [{"hop": "H moves among the metals", "saddles_on_the_way": 2, "H_moves_Å": [2.9], "film's_change": {"furthest_move": "O by 1.32 Å", "move_over_0.5_Å": "2 O and 4 Zn", "bonds_broken": "1 Zn–O", "bonds_made": "3 Zn–O"}, "saddle": {"its_unstable_mode_moves_most": "H", "hydrogen": [{"nearest_O_Å": 2.539, "its_metals": "Zn at 1.52 Å (2 O)", "Bader_charge_e": -0.32}], "atoms_within_3.5_Å_of_the_moving_H_xyz": "H 0.00 0.00 0.00; Zn 0.67 0.31 -1.33; O 1.38 -1.85 1.06; Zn 0.03 -2.60 -0.11; O -0.77 -2.07 -1.74; O -2.74 -0.68 0.19; O -0.05 2.75 0.82; Zn 2.67 -0.64 0.86; O 0.65 2.12 -2.02; Zn -2.53 -1.21 -1.64; Ga -1.47 2.25 1.90; O 2.13 -0.09 -2.53", "imaginary_wavenumber_cm⁻¹": 89}, "end": {"hydrogen_is": "H on metal", "hydrogen": [{"nearest_O_Å": 2.636, "its_metals": "Zn at 1.68 Å (3 O), Zn at 1.72 Å (3 O)", "Bader_charge_e": -0.42}]}, "end_over_the_start_eV": {"r²SCAN": 0.02, "HSE06": 0.08, "DD-PBE0": 0.09, "HISS": 0.14, "HSE06, relaxed": 0.07}, "barrier_eV": {"r²SCAN": 0.45, "HSE06": 0.53, "DD-PBE0": 0.54, "HISS": 0.54, "HSE06, relaxed": 0.53}, "barrier's_range_across_methods": {"eV": 0.08, "percent_of_their_mean": 16}, "zero-point_change_eV": 0.0, "rates": {"100 °C": {"prefactor_THz": 9.5, "log10_of_the_rate_per_second": {"r²SCAN": 6.9, "HSE06": 5.8, "DD-PBE0": 5.7, "HISS": 5.7, "HSE06, relaxed": 5.8}, "range_in_decades": 1.1, "H's_rate_over_D's": 1.0}, "250 °C": {"prefactor_THz": 11.0, "log10_of_the_rate_per_second": {"r²SCAN": 8.7, "HSE06": 7.9, "DD-PBE0": 7.9, "HISS": 7.9, "HSE06, relaxed": 7.9}, "range_in_decades": 0.8, "H's_rate_over_D's": 1.0}, "400 °C": {"prefactor_THz": 12.0, "log10_of_the_rate_per_second": {"r²SCAN": 9.7, "HSE06": 9.1, "DD-PBE0": 9.1, "HISS": 9.1, "HSE06, relaxed": 9.1}, "range_in_decades": 0.6, "H's_rate_over_D's": 1.0}}}, {"hop": "H moves among the metals", "saddles_on_the_way": 3, "H_moves_Å": [3.72], "film's_change": {"furthest_move": "Zn by 1.26 Å", "move_over_0.5_Å": "4 Zn and 3 O", "bonds_broken": "2 Zn–O", "bonds_made": "4 Zn–O"}, "saddle": {"its_unstable_mode_moves_most": "H", "hydrogen": [{"nearest_O_Å": 2.255, "its_metals": "Zn at 1.51 Å (2 O), Zn at 1.84 Å (4 O)", "Bader_charge_e": -0.36}], "atoms_within_3.5_Å_of_the_moving_H_xyz": "H 0.00 0.00 0.00; Zn 0.17 1.23 -0.87; Zn -0.64 -1.58 0.70; O 0.14 -0.16 2.24; Zn 1.81 0.38 1.69; O -1.63 -1.64 -0.97; O 1.67 0.88 -2.07; O 0.56 -3.19 0.51; O 0.12 3.01 -1.34; Zn 3.15 0.12 -1.14; Zn -3.19 -0.47 -0.93; Ga -0.86 -2.06 -2.53; O -3.31 0.14 0.90", "imaginary_wavenumber_cm⁻¹": 126}, "end": {"hydrogen_is": "H on metal", "hydrogen": [{"nearest_O_Å": 2.421, "its_metals": "Zn at 1.70 Å (3 O), Zn at 1.75 Å (3 O), Zn at 2.16 Å (4 O)", "Bader_charge_e": -0.44}]}, "end_over_the_start_eV": {"r²SCAN": 0.19, "HSE06": 0.2, "DD-PBE0": 0.21, "HISS": 0.27, "HSE06, relaxed": 0.19}, "barrier_eV": {"r²SCAN": 0.46, "HSE06": 0.52, "DD-PBE0": 0.53, "HISS": 0.55, "HSE06, relaxed": 0.52}, "barrier's_range_across_methods": {"eV": 0.09, "percent_of_their_mean": 18}, "zero-point_change_eV": 0.0, "other_saddles_that_slow_it": [{"over_r²SCAN's_highest_eV": {"r²SCAN": -0.08, "HSE06": -0.07, "DD-PBE0": -0.07, "HISS": -0.09}, "imaginary_wavenumber_cm⁻¹": 54, "zero-point_change_eV": 0.0, "prefactor_THz": {"100 °C": 6.0, "250 °C": 7.1, "400 °C": 7.8}}], "rates": {"100 °C": {"prefactor_THz": 15.0, "log10_of_the_rate_per_second": {"r²SCAN": 6.9, "HSE06": 6.0, "DD-PBE0": 5.9, "HISS": 5.7, "HSE06, relaxed": 6.1}, "range_in_decades": 1.3, "H's_rate_over_D's": 1.0}, "250 °C": {"prefactor_THz": 17.0, "log10_of_the_rate_per_second": {"r²SCAN": 8.7, "HSE06": 8.0, "DD-PBE0": 7.9, "HISS": 7.8, "HSE06, relaxed": 8.1}, "range_in_decades": 0.9, "H's_rate_over_D's": 1.0}, "400 °C": {"prefactor_THz": 19.0, "log10_of_the_rate_per_second": {"r²SCAN": 9.7, "HSE06": 9.1, "DD-PBE0": 9.1, "HISS": 9.0, "HSE06, relaxed": 9.2}, "range_in_decades": 0.7, "H's_rate_over_D's": 1.0}}, "notes": ["Its rates, and H's over D's (in r²SCAN), count the other saddle given too, while the barrier and the prefactor beside them are those of r²SCAN's highest alone. A height over it is from single points at both saddles, as the search left them, with spin tested only at a narrow gap. Relaxed HSE06 takes HSE06's."]}]}], "note_on_the_runs": "A run of rough relaxations has up to four, with the time of all and the steps of the longest.", "run_times": ["rough r²SCAN relaxations of a search, in our DFT code, 15 runs (151 atoms): 127 to 1,020 s each on 4 vCPUs (AMD EPYC, Intel Xeon).", "rough r²SCAN bands, with their saddles and descents, in our DFT code, 52 runs (151 atoms): 198 to 3,845 s each on 4 vCPUs (AMD EPYC, Intel Xeon).", "r²SCAN saddle search and single point, in our DFT code, 6 runs (151 atoms): 180 to 1,015 s each on 8 vCPUs (AMD EPYC, Intel Xeon).", "single points in HSE06, DD-PBE0, HISS, with the search for lower states, in our DFT code, 10 runs (151 atoms): 38 to 97 s each on one H100.", "HSE06 saddle search and single point, in our DFT code, 5 runs (151 atoms): 24 to 30 s each on one H100.", "r²SCAN relaxation and single point, in our DFT code, 5 runs (151 atoms): 302 to 487 s each on 8 vCPUs (Intel Xeon).", "HSE06 relaxation and single point, in our DFT code, 5 runs (151 atoms): 20 to 31 s each on one H100.", "the whole cell's rough r²SCAN force constants, by finite differences, in our DFT code, 10 runs (151 atoms): 132 to 229 s each on one H100.", "single points in r²SCAN, HSE06, DD-PBE0, HISS, with the search for lower states, in our DFT code, 6 runs (151 atoms): 36 to 59 s each on one H100."]}